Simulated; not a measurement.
{"formula": "HgZnCr2O8", "space_group": "P-3m1", "property": "effective masses", "method": {"name": "r²SCAN without spin–orbit coupling or phonons, as the bare bands' conductivity masses, averaged over each edge's carriers at 300 K", "program": "The DFT code and BoltzTraP2 26.3.1"}, "notes": ["A carrier's mass is the harmonic mean over directions.", "The distance to the next band is the least at one k-point, among the states within 0.1 eV of the edge.", "Spin–orbit coupling on its heavy atoms can change the masses markedly.", "The remaining notes are on the crystal's structure and ground state.", "The gap in r²SCAN is typically 20 to 30% too narrow, by our tests."], "caution": "Some of these results are doubtful; see the notes after them.", "structure": {"cell": {"a": 5.516, "c": 6.184}, "sites": [["Hg", "1a", 0, 0, 0], ["Zn", "1b", 0, 0, 0.5], ["Cr", "2d", "1/3", "2/3", 0.2055], ["O", "2d", "1/3", "2/3", 0.9498], ["O", "6i", 0.167, 0.833, 0.2881]], "relaxed_in": "r²SCAN", "starting_structure": "a calculated one from the Alexandria database"}, "values": {"electron_mass_mₑ": 4.0, "electron_masses_by_direction_mₑ": {"in the ab plane": 3.1, "along c": 9.4}, "electron_density_of_states_mass_mₑ": 7.1, "effective_density_of_conduction_states_at_300_K_per_cm3": 4.7e+20, "conduction_bottom_at": "L", "distance_to_the_next_conduction_band_eV": 0.57, "hole_mass_mₑ": 2.3, "hole_masses_by_direction_mₑ": {"in the ab plane": 2.9, "along c": 1.6}, "hole_density_of_states_mass_mₑ": 3.8, "effective_density_of_valence_states_at_300_K_per_cm3": 1.9e+20, "valence_top_at": "Γ", "distance_to_the_next_valence_band_eV": 0.0}, "ground_state": {"method": "r²SCAN", "program": "dft", "energy_above_hull_meV_per_atom": 50, "magnetic_order": "none"}, "notes_on_the_results": {"notes": ["Two bands meet at the valence top, to within 5 meV."], "on_the_method": {"known_error": "We have no test on bands as narrow as its electrons', whose masses depend strongly on the functional, and whose real carriers often hop as small polarons, while in our tests the holes' masses of nine semiconductors were 13% off HSE06's."}}, "run_times": {"this_property": ["r²SCAN single point with band energies, 2 runs (12 atoms, 4×4×4 k-mesh): 7 s (bands at 55 k-points) and 13 s (bands at 14 k-points) on 4 vCPUs (Intel Xeon).", "r²SCAN single point with band energies, 3 runs (12 atoms, 4×4×4 k-mesh): from 8 s to 11 s (both of those: bands at 320 k-points) on 16 vCPUs (Intel Xeon), summing to 28 s.", "BoltzTraP2, band interpolation and Boltzmann transport (12 atoms, 5 bands, 309 irreducible k-points): 13 s on 4 vCPUs (Intel Xeon).", "Together these used 9.7 vCPU-minutes."]}}